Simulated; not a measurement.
{"formula": "Ni2N", "space_group": "P4/mmm", "property": "plasma frequency and Fermi velocity", "method": {"name": "r²SCAN", "program": "The DFT code and BoltzTraP2 26.3.1", "known_error": "In our tests on 28 metals, its plasma frequencies missed the measured ones by 13% in the median and were mostly too high, most of all in the magnets Fe and FeSn, at 1.7 and 2.6 times the measured."}, "notes": ["BoltzTraP2 interpolated the bands from 585 irreducible k-points. The sums over the Fermi surface are at 300 K, without spin–orbit coupling. The plasma frequency is Drude's, unscreened. All electrons are taken to have one mean free path λ, which isn't calculated. Correlations that make electrons heavier are left out."], "values": {"plasma_frequency_eV": 4.98, "rms_fermi_velocity_1e5_m_per_s": 3.69, "resistivity_times_mean_free_path_1e-16_ohm_m2": 7.8, "lowest_plasma_frequency_eV": 4.4, "highest_plasma_frequency_eV": 5.98, "resistivity_times_mean_free_path_along_best_axis_1e-16_ohm_m2": 5.15, "resistivity_times_mean_free_path_along_worst_axis_1e-16_ohm_m2": 10.5}, "structure": {"cell": {"a": 2.778, "c": 3.628}, "sites": [["Ni", "1a", 0, 0, 0], ["Ni", "1d", 0.5, 0.5, 0.5], ["N", "1b", 0, 0, 0.5]], "relaxed_in": "r²SCAN", "starting_structure": "a calculated one from the Open Quantum Materials Database"}, "ground_state": {"method": "r²SCAN", "program": "dft", "energy_above_hull_meV_per_atom": 95, "magnetic_order": "none"}, "notes_on_the_results": {"notes": ["The plasma frequency is 4.40 eV in the ab plane and 5.98 along c, with a root mean square of 4.98. On their own k-mesh, these sums have 0.65 states per eV and atom at the Fermi level.", "The resistivity times λ is 10.5 × 10⁻¹⁶ Ω m² in the ab plane and 5.15 along c, with a harmonic mean of 7.80."]}, "run_times": {"this_property": ["r²SCAN single point with band energies, 3 runs (3 atoms, 1,536 k-points): from 6 s (bands at 320 k-points) to 7 s (bands at 585 k-points) on 4 vCPUs (AMD EPYC), summing to 20 s.", "BoltzTraP2, band interpolation and Boltzmann transport, 2 runs (3 atoms, 3 bands): 6 s (245 irreducible k-points) and 8 s (585 irreducible k-points) on 4 vCPUs (AMD EPYC).", "Together these used 2.3 vCPU-minutes."]}}